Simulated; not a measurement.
{"formula": "HgC4N2H4Cl2", "space_group": "C2/m", "property": "phonon spectrum", "method": {"name": "harmonic phonons by finite displacements in r²SCAN+rVV10", "program": "The DFT code for the forces and phonopy 4.13 for the dynamical matrices, with our own scripts for the force constants, their interpolation and the sums", "known_error": "In our tests of r²SCAN on insulators without moments, the highest optical frequency at Γ, without any longitudinal shift, was typically 1.3% from the measured one (91 crystals) and the entropy at 298 K 1.2% (62), with nine in ten within about 6 and 4%, but one soft polar mode was 30% too low. Those tests had phonopy's usual interpolation, and not this one, which hasn't been tested against measurement. It's least sure for the softest sound waves, which it can make too stiff or too soft, and so for the displacements, above all in layers, chains or molecules."}, "notes": ["The force constants are from frozen waves at 6 distinct wavevectors, on a superlattice that is at least 7 Å across. One further wave was calculated apart, and the interpolation doesn't use it.", "The LO–TO splitting is from Born charges and ε∞ found by perturbation theory with r²SCAN.", "The sums over the modes are given whether or not the crystal survives to each temperature, and leave out anharmonicity and thermal expansion.", "An instability between the calculated wavevectors could be missed, as could a weak one to a uniform strain.", "The Debye temperature is that of a Debye spectrum with the same mean frequency, and can lie far from the usual one, which rests on the sound waves.", "Wavevectors q are in the reciprocal axes of the conventional cell.", "The values leave out spin–orbit coupling.", "The remaining notes are on the crystal's structure and ground state.", "The gap in r²SCAN+rVV10 is typically 20 to 30% too narrow, by our tests."], "caution": "Some of these results are doubtful; see the notes after them.", "values": {"has_imaginary_modes": false, "highest_frequency_cm-1": 3192, "optical_frequencies_at_gamma_cm-1": [59, 79, 96, 100, 112, 115, 143, 154, 184, 185, 194, 194, 354, 440, 651, 710, 764, 821, 944, 1006, 1006, 1049, 1053, 1105, 1143, 1228, 1265, 1352, 1436, 1500, 1566, 1619, 3177, 3180, 3187, 3189], "frequencies_at_zone_boundary_cm-1": {"q = (1/2, 1/2, 0)": [18, 41, 61, 79, 84, 88, 96, 108, 113, 123, 123, 166, 191, 198, 219, 359, 443, 655, 710, 762, 827, 936, 1001, 1010, 1051, 1056, 1100, 1147, 1233, 1265, 1355, 1436, 1498, 1567, 1619, 3178, 3179, 3186, 3190], "q = (1, 0, 0)": [26, 29, 53, 71, 74, 96, 101, 102, 105, 138, 146, 186, 192, 194, 203, 365, 444, 653, 706, 761, 835, 932, 995, 1013, 1047, 1056, 1101, 1144, 1252, 1264, 1355, 1433, 1499, 1565, 1622, 3178, 3179, 3185, 3192], "q = (1, 0, 1/2)": [33, 36, 63, 85, 87, 91, 99, 105, 147, 159, 186, 187, 198, 199, 206, 371, 446, 649, 705, 764, 834, 935, 997, 1013, 1046, 1056, 1102, 1142, 1231, 1264, 1355, 1433, 1498, 1565, 1619, 3178, 3179, 3185, 3191], "q = (0, 0, 1/2)": [36, 42, 78, 84, 95, 97, 99, 107, 144, 160, 185, 187, 194, 203, 204, 362, 448, 650, 708, 767, 823, 945, 1006, 1008, 1048, 1053, 1100, 1144, 1231, 1264, 1352, 1434, 1499, 1566, 1619, 3177, 3180, 3188, 3188], "q = (1/2, 1/2, 1/2)": [39, 67, 71, 84, 85, 93, 104, 109, 121, 145, 146, 175, 208, 209, 222, 368, 446, 654, 707, 766, 828, 939, 1004, 1012, 1049, 1054, 1100, 1143, 1231, 1264, 1354, 1433, 1498, 1566, 1618, 3178, 3179, 3186, 3190]}, "dispersion_cm-1": {"(ζ, 0, 0)": {"ζ = 0": [0, 0, 0, 59, 79, 96, 100, 112, 115, 143, 154, 184, 194, 194, 214, 354, 441, 651, 710, 764, 821, 944, 1006, 1006, 1049, 1053, 1105, 1143, 1228, 1267, 1352, 1444, 1500, 1566, 1619, 3177, 3179, 3187, 3189], "ζ = 1/2*": [17, 19, 40, 61, 86, 96, 101, 102, 107, 140, 151, 185, 192, 194, 210, 360, 443, 652, 708, 763, 828, 938, 998, 1012, 1048, 1054, 1103, 1143, 1239, 1266, 1354, 1439, 1499, 1566, 1620, 3178, 3179, 3186, 3190], "ζ = 1": [26, 29, 53, 71, 74, 96, 101, 102, 105, 138, 146, 186, 192, 194, 203, 365, 444, 653, 706, 761, 835, 932, 995, 1013, 1047, 1056, 1101, 1144, 1252, 1264, 1355, 1433, 1499, 1565, 1622, 3178, 3179, 3185, 3192]}, "(0, ζ, 0)": {"ζ = 0": [0, 0, 0, 59, 79, 100, 111, 115, 126, 143, 154, 184, 185, 194, 197, 354, 440, 651, 710, 764, 821, 944, 1006, 1006, 1049, 1056, 1105, 1148, 1228, 1265, 1352, 1436, 1500, 1566, 1619, 3177, 3181, 3187, 3189], "ζ = 1/2*": [18, 35, 68, 74, 81, 88, 97, 113, 115, 123, 126, 166, 187, 195, 220, 360, 443, 656, 709, 762, 827, 936, 1000, 1011, 1051, 1057, 1100, 1147, 1235, 1265, 1355, 1434, 1498, 1567, 1620, 3178, 3180, 3186, 3190], "ζ = 1": [26, 29, 53, 71, 74, 96, 101, 102, 105, 138, 146, 186, 192, 194, 203, 365, 444, 653, 706, 761, 835, 932, 995, 1013, 1047, 1056, 1101, 1144, 1252, 1264, 1355, 1433, 1499, 1565, 1622, 3178, 3179, 3185, 3192]}, "(0, 0, ζ)": {"ζ = 0": [0, 0, 0, 67, 79, 96, 100, 113, 115, 143, 184, 185, 194, 194, 198, 354, 448, 651, 710, 764, 824, 944, 1006, 1006, 1049, 1053, 1105, 1143, 1228, 1265, 1352, 1437, 1500, 1566, 1619, 3177, 3179, 3187, 3189], "ζ = 1/4*": [22, 27, 59, 80, 90, 98, 106, 106, 145, 150, 173, 184, 190, 196, 202, 363, 449, 651, 709, 764, 827, 941, 1004, 1008, 1048, 1053, 1103, 1143, 1229, 1265, 1353, 1435, 1499, 1566, 1618, 3177, 3180, 3187, 3189], "ζ = 1/2": [36, 42, 78, 84, 95, 97, 99, 107, 144, 160, 185, 187, 194, 203, 204, 362, 448, 650, 708, 767, 823, 945, 1006, 1008, 1048, 1053, 1100, 1144, 1231, 1264, 1352, 1434, 1499, 1566, 1619, 3177, 3180, 3188, 3188]}}, "density_of_states": {"bin_width_cm-1": 200, "percent_of_modes": [35, 6, 3, 8, 6, 14, 8, 8, 3, 0, 0, 0, 0, 0, 0, 10]}, "mean_frequency_cm-1": 912, "mean_frequency_by_element_cm-1": {"Hg": 70, "C": 849, "N": 708, "H": 1674, "Cl": 140}, "debye_temperature_of_the_mean_frequency_K": 1750, "widest_gap_cm-1": 1555, "branch_groups": [{"branches": 15, "range_cm-1": [0, 222], "kinetic_energy_percent": {"Cl": 40, "C": 23, "Hg": 20, "N": 13}}, {"branches": 1, "range_cm-1": [354, 373], "kinetic_energy_percent": {"C": 64, "H": 36}}, {"branches": 1, "range_cm-1": [440, 450], "kinetic_energy_percent": {"N": 67, "C": 26}}, {"branches": 1, "range_cm-1": [649, 656], "kinetic_energy_percent": {"N": 62, "C": 33}}, {"branches": 1, "range_cm-1": [705, 710], "kinetic_energy_percent": {"C": 85}}, {"branches": 1, "range_cm-1": [761, 767], "kinetic_energy_percent": {"C": 46, "N": 36, "H": 18}}, {"branches": 1, "range_cm-1": [821, 838], "kinetic_energy_percent": {"H": 87, "C": 12}}, {"branches": 1, "range_cm-1": [931, 945], "kinetic_energy_percent": {"H": 79, "C": 21}}, {"branches": 2, "range_cm-1": [994, 1015], "kinetic_energy_percent": {"H": 69, "C": 31}}, {"branches": 2, "range_cm-1": [1046, 1057], "kinetic_energy_percent": {"C": 47, "N": 41, "H": 12}}, {"branches": 1, "range_cm-1": [1099, 1105], "kinetic_energy_percent": {"H": 57, "C": 35}}, {"branches": 1, "range_cm-1": [1142, 1148], "kinetic_energy_percent": {"C": 53, "H": 45}}, {"branches": 1, "range_cm-1": [1228, 1252], "kinetic_energy_percent": {"H": 81, "C": 19}}, {"branches": 1, "range_cm-1": [1264, 1267], "kinetic_energy_percent": {"C": 59, "N": 41}}, {"branches": 1, "range_cm-1": [1352, 1356], "kinetic_energy_percent": {"H": 83, "N": 13}}, {"branches": 1, "range_cm-1": [1433, 1444], "kinetic_energy_percent": {"H": 46, "C": 37, "N": 16}}, {"branches": 1, "range_cm-1": [1498, 1500], "kinetic_energy_percent": {"H": 46, "C": 44}}, {"branches": 1, "range_cm-1": [1565, 1567], "kinetic_energy_percent": {"C": 51, "N": 46}}, {"branches": 1, "range_cm-1": [1618, 1622], "kinetic_energy_percent": {"C": 76, "H": 14, "N": 10}}, {"branches": 4, "range_cm-1": [3177, 3192], "kinetic_energy_percent": {"H": 91}}], "zero_point_energy_meV_per_atom": 169.6, "vibrational_free_energy_meV_per_atom": {"50 K": 169, "100 K": 167, "200 K": 156, "298 K": 140, "600 K": 68, "1000 K": -68}, "vibrational_entropy_J_per_K_mol_atoms": {"50 K": 2.9, "100 K": 7.0, "200 K": 13.1, "298 K": 17.5, "600 K": 27.8, "1000 K": 37.5}, "isochoric_heat_capacity_J_per_K_mol_atoms": {"50 K": 4.3, "100 K": 7.5, "200 K": 10.1, "298 K": 12.2, "600 K": 17.3, "1000 K": 20.6}, "isochoric_specific_heat_at_298_K_J_per_g_K": 0.451, "mean_on_site_force_constant_N_per_m": {"Hg": 87, "C": 817, "N": 630, "H": 231, "Cl": 47}, "rms_displacement_along_one_axis_at_298_K_Å": {"Hg": 0.16, "C": 0.17, "N": 0.161, "H": 0.238, "Cl": 0.174}, "rms_displacement_along_one_axis_at_0_K_Å": {"Hg": 0.043, "C": 0.072, "N": 0.068, "H": 0.142, "Cl": 0.066}, "rms_displacement_by_axis_at_298_K_Å": {"Hg": {"a": 0.18, "b": 0.138, "c": 0.155}, "C": {"a": 0.151, "b": 0.147, "c": 0.202}, "N": {"a": 0.155, "b": 0.139, "c": 0.182}, "H": {"a": 0.191, "b": 0.194, "c": 0.302}, "Cl": {"a": 0.16, "b": 0.185, "c": 0.173}}}, "structure": {"cell": {"a": 11.702, "b": 7.568, "c": 3.786, "beta": 94.99}, "sites": [["Hg", "2a", 0, 0, 0], ["C", "8j", 0.0904, 0.4083, 0.9047], ["N", "4g", 0, 0.3185, 0], ["H", "8j", 0.1629, 0.3335, 0.8249], ["Cl", "4i", 0.1631, 0, 0.5436]], "relaxed_in": "r²SCAN+rVV10", "starting_structure": "a measured one from the Crystallography Open Database"}, "ground_state": {"method": "r²SCAN+rVV10", "program": "dft", "energy_above_hull_meV_per_atom": 259, "magnetic_order": "none"}, "notes_on_the_results": {"notes": ["For the interpolation, each force constant, apart from the dipoles' part, which is summed by Ewald's method, is shared among its pair's periodic images, with weights that fall as the seventh power of their distance, and the shares are then adjusted to meet Born and Huang's conditions of rotational invariance and zero stress. That leaves the modes at the superlattice's own wavevectors as they were calculated.", "Calculated apart, the lowest mode is 24 cm⁻¹ at q = (1/5, 1/5, 1/5), where the interpolation gives 20.", "The optical frequencies at Γ are without the shift of the longitudinal modes, which takes none above the highest.", "The zone's boundary is listed only where a wave doubles the cell. The softest mode there has 76% of its kinetic energy on Hg and 18% on Cl, and moves the atoms mostly along c.", "The displacements are rough, since they rest on long waves that slide layers, chains or molecules past one another.", "The dispersion's lines are in the reciprocal axes of the conventional cell, and run from Γ up to the wave that doubles the primitive cell. A point with * is interpolated, which is least sure for the lowest branches, and can make a real mode imaginary, or an imaginary one real. At ζ = 0 the longitudinal modes have their shift for that direction. On a superlattice under 10 Å across, a low mode with * can be off by half or more, as one was in our test of HfVGe.", "The remaining notes are on the crystal's structure and ground state.", "Its volume ends 6% smaller than in the measured structure from which it began. The calculation leaves out thermal and zero-point expansion.", "Learned potentials relaxed some other structures of this formula and put them higher, and DFT didn't calculate them, so one may still be lower."]}, "run_times": {"this_property": ["r²SCAN+rVV10 single point, 2 runs (13 atoms): 14 s (128 k-points) and 20 s (150 k-points) on 4 vCPUs (AMD EPYC).", "r²SCAN+rVV10 single point, 122 runs: from 4 s (13 atoms, 128 k-points) to 44 s (65 atoms, 30 k-points) on 16 vCPUs (AMD EPYC), summing to 30 min.", "r²SCAN DFPT permittivity and Born charges with their ground state (13 atoms, 96 k-points, further k-points of its own for the field's response): 8 s on 16 vCPUs (AMD EPYC).", "phonopy, phonon spectrum and thermal properties from given force constants (13 atoms): 10 s on 4 vCPUs (Intel Xeon).", "phonopy, phonon spectrum and thermal properties from given force constants (13 atoms): 36 s on 1 vCPU (Intel Xeon).", "phonopy, phonon density of states from given force constants (13 atoms): 13 s on 1 vCPU (Intel Xeon).", "phonopy, phonon dispersion from given force constants (13 atoms): 1 s on 1 vCPU (Intel Xeon).", "Together these used 8.0 vCPU-hours."]}}